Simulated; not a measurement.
{"what": "Modifying a surface, as before an etch: added HCl, on bare bixbyite In₂O₃(111)", "coverage": "9 HCl molecules in the cell, which is 5.1 per nm², or 9 for each (1×1) cell of the unreconstructed face", "series": "The coverage changes, through 1, 3, 6, 9, 12 and 18 in the cell.", "method": "Plane-wave PAW DFT in our DFT code, with a smooth cutoff centred on 570 eV, a Γ-centred 2×2 mesh, a dipole correction, and Gaussian smearing of 0.02 eV, extrapolated to zero. Slabs and gases were relaxed in r²SCAN+rVV10. RPBE, rev-vdW-DF2 and HSE06 are single points on the r²SCAN+rVV10 structures and lattice, and of those only rev-vdW-DF2 has dispersion. The cell keeps the untreated lattice, so a modified layer can be strained. Energies have no zero-point, thermal or spin–orbit terms, and none is a barrier. Each slab's energy had a search for lower electronic states, spin-polarised ones included (a lighter one in HSE06). Each gas is the lowest of a few shapes, in each functional's own lowest spin, which needn't be the measured ground state.", "starting_surface": "In₄₈O₇₂, over 177.7 Å². The slab was cut from the bulk crystal, with 3 trilayers, of which the lowest is held. Its back is bare and relaxed.", "search": "Basin hopping with short anneals, on the learned potentials PET-MAD-XS and PET-MAD-S (1.6), which have no spin, tried 13,913 structures, with the added atoms on the surface, in its bonds and beneath it. From the lowest, 200 more were tried on another learned potential. The lowest structures at a neighbouring coverage (after a further search) and with other added elements were also tried here, first on a learned potential. The surface's own atoms could move, but none was added or lost. A structure didn't count if a molecule had come off (but for a hydride that hydrogen bonds hold), if two like added atoms had bonded, if one lay among the held atoms, or if it stood over 6 Å above the starting top. DFT calculated 23 of them and relaxed 21, with PET-MAD-S choosing the optimiser's steps. The lowest in this cell needn't be the real surface's form, nor one that it can reach.", "known_errors": "This surface's values haven't been checked against measurements. On elemental metals, r²SCAN+rVV10 overbound 14 measured adatoms by a mean 12% of their bonds (0.41 eV), and RPBE erred by 5%. Against nine measured enthalpies of reactions among main-group gases, the bare electronic energies were off by a mean 2% (0.16 eV) in r²SCAN+rVV10, 8% in RPBE, 5% in rev-vdW-DF2 and 2% in HSE06. Against four of tungsten's fluorides, which also lack spin–orbit coupling, r²SCAN+rVV10 overbound by a mean 7% (0.9 eV). Removal energies haven't been checked against measurements, and aren't etch rates. They can jump by several eV between coverages, with how well the hole heals. Of about 1,600 whose remaining atoms another calculation also reached, a fifth were over 10% lower with the rest in its lowest known form. RPBE's removal energies can be far below the others'. In one test each on Si, TiN and HfO₂, relaxing the slabs in RPBE at its own volume raised them by 1, 5 and 19% (up to 0.65 eV), which closed under a fifth of that difference. A second search, twice as hard and from another seed, ended over 0.05 eV a cell above or below the first in 3 of 78 plain overlayers, and in 33 of 76 rebuilt layers. Those 33 differed by a median 3% of the mean reaction energy (0.04 eV), and four by over 10%. On the same structures and one k-point, VASP differed from our DFT code by a mean 0.7% in both 173 reaction energies (0.01 eV) and 100 removal energies (0.03 eV). Lower structures can still have been missed. A rebuilt layer's shift of levels depends on the structure that its search ended in, which all the methods share. In 76 such layers a second search moved it by a mean 22% (0.24 eV) in r²SCAN+rVV10, and by up to 2 eV, with a change of sign. It moved 78 plain overlayers' shifts by a mean 4%, and seven of those by 0.05 to 0.5 eV.", "lowest_structure_in_r²SCAN+rVV10": "Back bonds broken in the cell: 5. Added atoms that lie beneath a neighbour, other than H on N, O or a halogen: 0. Still whole: 0 of the 9 HCl. New bonds among the surface's own atoms: 3 In–O.", "reaction_energies_eV (negative is downhill)": [{"reaction": "HCl(g) → HCl(surface, split or whole)", "mean_from_the_starting_surface": {"r²SCAN+rVV10": -1.85, "RPBE": -0.96, "rev-vdW-DF2": -1.55, "HSE06": -1.5}, "methods_on_its_sign": "they agree", "mean_from_6_to_9_in_the_cell": {"r²SCAN+rVV10": -1.35, "RPBE": -0.4, "rev-vdW-DF2": -1.09, "HSE06": -0.94}}], "taking_off_an_atom": {"about": "The energy to take one atom of the surface into the gas, alone or with ligands from within 5 Å. PET-MAD-S ranked up to 12 unlike atoms that have enough within that reach, mostly with only their own and the nearest others, and DFT relaxed what the easiest of those left behind. That had no further search, so each value is an upper bound on its reaction's energy in this cell. A lone atom was taken from a modified site. Bonds and moves are net changes, since a like atom can drop into the hole. Only these products were tried.", "from_this_surface": [{"leaves_as": "InCl₃(g)", "its_unpaired_electrons_in_r²SCAN+rVV10": 0, "energy_eV": {"r²SCAN+rVV10": 4.5, "RPBE": 1.33, "rev-vdW-DF2": 3.64, "HSE06": 2.9}, "methods_on_the_sign": "they agree", "bonds_cut": {"In–O": 5, "In–Cl": 2}, "net_bonds_gained_by_the_rest": {"In–Cl": -1, "In–O": 1}, "its_ligands": "It had 1 of its 3 ligands, and took 2 from other atoms.", "atoms_tried": 12, "largest_move_of_the_rest_Å": 1.84}, {"leaves_as": "H₂O(g)", "its_unpaired_electrons_in_r²SCAN+rVV10": 0, "energy_eV": {"r²SCAN+rVV10": 0.97, "RPBE": 0.47, "rev-vdW-DF2": 0.85, "HSE06": 0.72}, "methods_on_the_sign": "they agree", "bonds_cut": {"In–O": 3, "O–H": 1}, "net_bonds_gained_by_the_rest": {"In–Cl": 3}, "its_ligands": "It had 1 of its 2 ligands, and took 1 from other atoms.", "atoms_tried": 12, "largest_move_of_the_rest_Å": 2.53}]}, "the_modified_layer": {"about": "All in r²SCAN+rVV10, as means over each group. For the surface's own atoms, two numbers are the values before and after the modification. Bonds are judged by distance. A back bond joins two of the starting surface's atoms, other than H and terminal groups, and counts as broken once it's 25% longer or another atom has gone into it. ICOHP (more negative for a stronger covalent bond, and not a bond energy) and the bond order ICOBI come from our DFT code's own, still provisional projection, and compare only between bonds of the same elements. Bader's charges are left out where their basins are in doubt. Löwdin's depend on the projection, and show only trends.", "added_atoms": [{"atoms": "5 Cl, bonded to 2 In", "height_over_those_Å": 1.87, "Bader_charge_e": -0.63, "Löwdin_charge_e": -0.26, "Cl–In": {"length_Å": 2.627, "range_Å": [2.5, 2.86], "ICOHP_eV": -3.15, "ICOBI": 0.43}}, {"atoms": "2 Cl, bonded to 3 In", "height_over_those_Å": 1.79, "Bader_charge_e": -0.67, "Löwdin_charge_e": -0.28, "Cl–In": {"length_Å": 2.782, "range_Å": [2.67, 2.96], "ICOHP_eV": -2.26, "ICOBI": 0.31}}, {"atoms": "1 Cl, bonded to 1 In", "height_over_those_Å": 2.41, "Bader_charge_e": -0.65, "Löwdin_charge_e": -0.37, "Cl–In": {"length_Å": 2.472, "ICOHP_eV": -4.45, "ICOBI": 0.6}}, {"atoms": "1 Cl, held by hydrogen bonds alone", "Bader_charge_e": -0.72, "Löwdin_charge_e": -0.52}, {"atoms": "9 H, bonded to 1 O", "height_over_those_Å": 0.9, "Bader_charge_e": 0.61, "Löwdin_charge_e": 0.4, "H–O": {"length_Å": 0.978, "range_Å": [0.96, 1.01], "ICOHP_eV": -9.01, "ICOBI": 0.76}}], "lowest_and_highest_added_atom_over_the_starting_top_Å": [0.52, 1.98], "mean_distance_to_the_nearest_like_added_atom_Å": {"H": 3.13, "Cl": 3.52}, "the_surface's_atoms": [{"atoms": "9 In, bonded to 1 Cl of the added atoms", "rise_Å": 0.01, "Bader_charge_e": [1.9, 1.93], "change_of_Löwdin_charge_e": -0.07, "back_bonds_an_atom": {"before": 5.1, "kept": 4.7, "broken": 0.4, "new": {"O": 0.2}}, "kept_back_bonds": {"to": "O", "length_Å": [2.168, 2.19], "ICOHP_eV": [-3.71, -3.44], "ICOBI": [0.466, 0.411]}}, {"atoms": "4 In, bonded to 2 Cl of the added atoms", "rise_Å": 0.18, "Bader_charge_e": [1.89, 1.93], "change_of_Löwdin_charge_e": -0.1, "back_bonds_an_atom": {"before": 5.0, "kept": 4.8, "broken": 0.2}, "kept_back_bonds": {"to": "O", "length_Å": [2.143, 2.202], "ICOHP_eV": [-3.82, -3.29], "ICOBI": [0.481, 0.393]}}, {"atoms": "9 O, bonded to 1 H of the added atoms", "rise_Å": 0.23, "Bader_charge_e": [-1.24, -1.27], "change_of_Löwdin_charge_e": 0.06, "back_bonds_an_atom": {"before": 3.0, "kept": 2.8, "broken": 0.2}, "kept_back_bonds": {"to": "In", "length_Å": [2.127, 2.246], "ICOHP_eV": [-4.22, -2.97], "ICOBI": [0.537, 0.348]}}], "broken_back_bonds_in_the_cell": 5, "held_by_hydrogen_bonds_alone": {"Cl⁻": 1}}, "levels_eV": {"about": "The edges are the highest filled and lowest empty levels on the mesh, from the vacuum over the top face. The whole slab's are often states of its untreated back, so the upper half's take only levels with a third or more of their weight above about the starting slab's middle, and can jump by 1 eV or more as a level crosses that share. They are a thin slab's, which may be surface states, and aren't the bulk's ionisation energy or electron affinity.", "edges": {"r²SCAN+rVV10": {"before": {"whole_slab": [-6.5, -5.09], "upper_half": [-6.5, -5.09]}, "after": {"whole_slab": [-7.07, -5.52], "upper_half": [-7.31, -5.52]}}, "HSE06": {"before": {"whole_slab": [-7.18, -4.8], "upper_half": [-7.18, -4.8]}, "after": {"whole_slab": [-7.83, -5.3], "upper_half": [-8.05, -5.3]}}}, "rise_of_the_vacuum_level_over_the_held_atoms'_potential": {"r²SCAN+rVV10": 0.55, "RPBE": 0.61, "rev-vdW-DF2": 0.47, "HSE06": 0.63}}, "other_structures": {"others_that_r²SCAN+rVV10_relaxed_to_within_0.01_to_0.2_eV_a_cell": 7, "some_with_other_sites_or_bonds (which needn't be the next lowest)": [{"r²SCAN+rVV10_energy_above_this_one_eV_a_cell": 0.06, "added_atoms": "9 H bonded to 1 O; 4 Cl bonded to 1 In; 4 Cl bonded to 2 In; 1 Cl bonded to 3 In. Broken bonds of the surface's own: 7. New ones: 2."}, {"r²SCAN+rVV10_energy_above_this_one_eV_a_cell": 0.13, "added_atoms": "9 H bonded to 1 O; 4 Cl bonded to 1 In; 3 Cl bonded to 2 In; 2 Cl bonded to 3 In. Broken bonds of the surface's own: 2. New ones: 1."}, {"r²SCAN+rVV10_energy_above_this_one_eV_a_cell": 0.28, "added_atoms": "9 H bonded to 1 O; 4 Cl bonded to 2 In; 3 Cl bonded to 1 In; 1 Cl bonded to 3 In; 1 Cl held by hydrogen bonds alone. Broken bonds of the surface's own: 4."}]}, "structure": {"about": "Relaxed in r²SCAN+rVV10, in Cartesian Å, and without its 59 deepest atoms.", "cell": [[14.324, 0.0, 0.0], [-7.162, 12.405, 0.0], [0.0, 0.0, 27.0]], "added": ["Cl 12.33 3.15 11.92", "Cl 7.70 6.49 11.45", "H -5.36 11.68 10.93", "H 5.54 11.40 10.93", "H -1.91 11.14 10.88", "Cl 7.49 1.58 10.87", "H 7.01 8.44 10.85", "H 3.45 8.54 10.84", "Cl 2.31 11.23 10.84", "H -0.46 2.12 10.84", "Cl 3.17 1.82 10.83", "Cl 4.59 5.05 10.82", "Cl 1.13 4.98 10.79", "Cl -3.65 8.38 10.76", "H 9.23 5.12 10.61", "Cl 0.02 8.36 10.58", "H 11.13 2.49 10.56", "H -1.93 4.71 10.47"], "others": ["O 7.00 9.23 10.27", "O 5.48 11.58 9.98", "O -5.41 11.52 9.98", "O -0.10 1.93 9.93", "O -1.93 11.26 9.92", "O 3.56 8.44 9.89", "O 9.56 4.87 9.72", "O 10.85 2.23 9.62", "O -1.93 4.98 9.51", "In 1.72 3.03 9.20", "In 8.80 9.44 9.16", "O 7.03 4.05 9.10", "In 10.82 0.06 9.08", "In 8.81 2.93 9.07", "In 7.26 6.14 9.04", "In 5.17 3.20 9.00", "In -3.57 6.40 8.92", "In 3.67 6.32 8.87", "In 6.99 0.06 8.86", "In 0.01 0.01 8.86", "In 1.90 9.27 8.81", "In -0.12 6.10 8.79", "In -1.73 9.47 8.78", "In 5.40 9.37 8.76", "In -3.66 12.34 8.73", "O 5.20 1.17 8.68", "O 5.56 7.26 8.67", "In -1.61 2.98 8.65", "O 1.73 7.04 8.38", "O 0.21 10.44 8.38", "O -1.84 7.44 8.36", "O 8.94 7.47 8.35", "O 3.33 4.09 8.29", "O 8.96 0.83 8.28", "O -3.81 10.21 8.16", "O 3.63 10.58 8.12", "O 0.24 3.98 8.06", "O 1.73 1.08 8.02", "O 7.22 10.47 7.94", "O 12.58 0.91 7.90", "O 8.93 3.25 6.99", "O 7.18 6.00 6.90", "O 5.50 3.18 6.86", "O 10.80 5.88 6.82", "O 3.78 6.41 6.67", "O 6.83 0.08 6.65", "O 1.85 9.07 6.58", "O -1.96 3.39 6.56", "O -1.62 9.51 6.55", "O -0.26 6.24 6.55", "O 5.20 9.06 6.52", "O -3.31 12.35 6.52", "In 8.96 6.96 6.17", "In 8.70 1.15 6.14", "In 1.76 6.97 6.13", "In -2.01 7.39 6.13", "In 0.25 10.47 6.12", "In 3.80 4.30 6.11", "In -3.57 10.30 5.98", "In 3.55 10.32 5.98", "In 0.02 4.17 5.95"]}, "beyond_DFT": {"method": "The RPA is exact exchange and the random-phase approximation's correlation on PBEsol's orbitals, in our DFT code, as single points without spin on the r²SCAN+rVV10 structures, and rSE adds renormalised single excitations. The slabs have one shifted k-point, or 2×2 where that needed a large correction, and 10 Å or more of vacuum, and the response a cutoff of 200 eV, with our DFT code's own corrections for the mesh and that cutoff. A 2×2 mesh moved three such energies by at most 2%, and six with large corrections by 1 to 22% (about 0.02 eV at most). 400 eV moved three on Si(100) by about 1%. These values haven't been checked against measurements.", "k_mesh": "1×1", "reaction": "HCl(g) → HCl(surface, split or whole)", "mean_from_the_starting_surface_eV": {"RPA": -1.54, "RPA+rSE": -1.61}}, "run_times": ["r²SCAN+rVV10 relaxation of the starting surface in our DFT code, with other functionals' single points (120 atoms): 1,735 s on 16 vCPUs (Intel Xeon).", "r²SCAN+rVV10 relaxations of a gas in our DFT code, with other functionals' single points, 3 runs (2 to 4 atoms): 104 to 800 s each on 8 vCPUs (AMD EPYC, Intel Xeon).", "relaxations with the treatment undone, on the learned potential PET-MAD-S (1.6): 31 s on 16 vCPUs (AMD EPYC).", "HSE06 single points in our DFT code, from r²SCAN+rVV10's states (120 atoms): 53 s on one H200.", "basin hopping on the learned potentials PET-MAD-XS and PET-MAD-S (1.6), 3 runs (138 atoms): 4,621 to 5,301 s each on 16 vCPUs (AMD EPYC).", "random changes to structures, with no calculation: 8 s on 4 vCPUs (Intel Xeon).", "relaxations with a learned potential, and not DFT, 3 runs (138 atoms): 2 to 30 s each on one shared H100.", "r²SCAN+rVV10 relaxations of a coverage's candidates in our DFT code, with other functionals' single points, 3 runs (138 atoms): 977 to 4,184 s each on 16 vCPUs (AMD EPYC, Intel Xeon 6975P-C).", "r²SCAN+rVV10 relaxations of the surfaces that products leave behind, in our DFT code, with other functionals' single points (134 atoms): 4,363 s on 16 vCPUs (Intel Xeon).", "HSE06 single points in our DFT code, from r²SCAN+rVV10's states (138 atoms): 138 s on one H100.", "the RPA on PBEsol's orbitals, in our DFT code, 2 runs (2 to 138 atoms): 12 to 103 s each on one H100.", "the RPA on PBEsol's orbitals, in our DFT code (120 atoms): 87 s on one H200."]}